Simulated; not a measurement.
{"formula": "NaNpI6", "space_group": "R-3", "property": "relaxed structure and formation energy", "method": {"name": "r²SCAN+rVV10", "program": "dft", "known_error": "On compounds of Pa to Cm in our tests, with or without rVV10, it missed over 50 measured formation enthalpies by 0.07 to 0.08 eV per atom and 147 volumes by 2.2% on average. Its competing phases and elements may have used any of our builds."}, "notes": ["A learned potential took the relaxation's first steps, and DFT finished it. No distortion of lower symmetry was looked for, except any that an order of spins or orbitals brings, so the crystal may be unstable against one.", "The values with spin–orbit coupling rest on a further run, with no atom moved and the spins started along c. All the others leave it out. With Pa to Cm we haven't tested the coupling's effect on the formation energy against measurement, and it can differ much between functionals and between programs.", "In our tests the cohesive energies of Th to Cm missed by up to 1 eV per atom.", "The formation energy is relative to bcc Na, α-Np and solid I₂.", "Our list of phases has no other structure of this formula, so none was compared.", "A partly filled 5f shell has several states in r²SCAN, and a calculation can end in one that is up to 0.1 eV per atom above the lowest, with another gap and another ranking of the magnetic orders.", "The moments on neptunium are the spins alone, without the orbital moment, which opposes the spin and is usually as large or larger. The real moments on neptunium, and their order, may be quite different, or they may vanish.", "Neptunium has no stable isotope, so this crystal is radioactive.", "Its gap is called direct or indirect in the zone of the magnetic cell, which is twice as large as the crystal's primitive cell and folds its bands. r²SCAN puts the filled 5f levels of neptunium too high and the empty ones too low, so the real gap may be much wider than r²SCAN's, as it was by 1.5 to 2 eV in our tests of three dioxides.", "r²SCAN+rVV10 can choose the wrong magnetic order, or give one to a crystal that really has none."], "values": {"formation_energy_eV_per_atom": -0.977, "energy_above_hull_meV_per_atom": 103, "cohesive_energy_eV_per_atom": 2.82, "band_gap_eV": 0.5, "gap_is_direct": false, "least_direct_gap_eV": 0.53, "density_g_per_cm3": 5.17, "volume_Å3_per_atom": 41.0, "magnetic_order": "antiferromagnetic", "kind_of_order_is_decided_in_this_method": true, "net_moment_μB_per_formula_unit": 0.0, "formation_energy_with_spin_orbit_eV_per_atom": -0.985, "band_gap_with_spin_orbit_eV": 0.43, "dimensions_of_bonding": 3, "is_polar": false, "nearest_neighbours_Å": {"Np–I": 2.93, "Na–I": 3.17}, "neighbours": {"Na": "6 I at 3.17 Å [NaI₆ octahedron]", "Np": "6 I at 2.93 Å [NpI₆ octahedron]", "I": "1 Np at 2.93 Å and 1 Na at 3.17 Å"}, "lowest_mixture_of_other_formulas": [{"formula": "NpI3", "space_group": "Cmcm", "share_of_atoms": 0.5, "formation_energy_eV_per_atom": -1.425, "structure_is_from": "the Materials Project"}, {"formula": "NaI", "space_group": "Fm-3m", "share_of_atoms": 0.25, "formation_energy_eV_per_atom": -1.472, "structure_is_from": "the Materials Project"}, {"formula": "I2", "share_of_atoms": 0.25}], "energy_above_that_mixture_meV_per_atom": 103}, "structure": {"cell": {"a": 7.379, "c": 20.871}, "sites": [["Na", "3a", 0, 0, 0], ["Np", "3b", 0, 0, 0.5], ["I", "18f", 0.0233, 0.3345, 0.4185]], "relaxed_in": "r²SCAN+rVV10", "before_relaxation": {"source": "a calculated one from the Alexandria database", "space_group": "R-3", "cell": {"a": 7.731, "c": 21.038}, "sites": [["Na", "3a", 0, 0, 0], ["Np", "3b", 0, 0, 0.5], ["I", "18f", 0.0134, 0.3171, 0.4197]]}}, "notes_on_the_results": {"notes": ["The hull is built from a list of measured and predicted phases of these elements, in the same method. Most of those were relaxed by a learned potential and then loosely by DFT, which in a few left the potential's cell as it was. Where a further search of such a phase's structure and magnetic order ended lower and lowers the hull, that result counts.", "Through its 6 I, Na shares corners with 6 Np. Through its 6 I, Np shares corners with 6 Na.", "Spin–orbit coupling changes the gap by at most a third, and on average narrows the direct gaps by under a third of the least one, so the bands are taken not to be inverted by it."]}, "run_times": {"relaxation_and_ground_state": ["The learned potential PET-OMat, first guess at the structure, which DFT may not use (8 atoms): 10 s on 4 vCPUs (AMD EPYC).", "r²SCAN+rVV10 single point, 4 runs (8 atoms, spin-polarised): from 85 s (4×4×4 k-mesh, light settings) to 4.4 min (3×3×3 k-mesh) on 4 vCPUs (Intel Xeon), summing to 8.8 min.", "r²SCAN+rVV10 single point, 11 runs (spin-polarised): from 17 s (16 atoms, 32 k-points, light settings) to 9.9 min (16 atoms, 200 k-points) on 16 vCPUs, summing to 19 min.", "r²SCAN+rVV10 relaxation, 9 runs (spin-polarised): from 1.7 min (8 atoms, 5×5×5 k-mesh, 3 steps) to 21 min (16 atoms, 200 k-points, 2 steps) on 16 vCPUs, summing to 80 min.", "r²SCAN+rVV10 single point with band energies, 3 runs (16 atoms, spin-polarised): from 92 s (18 k-points, bands at 16 k-points) to 8.3 min (200 k-points, bands at 38 k-points) on 16 vCPUs (Intel Xeon), summing to 16 min.", "r²SCAN+rVV10+SOC single point with band energies, 2 runs (16 atoms, 18 k-points): 23 min (bands at 16 k-points) and 1.7 h (with a search for the band edges over many further k-points) on 16 vCPUs (Intel Xeon).", "Together these used 65 vCPU-hours."]}}